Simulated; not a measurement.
{"formula": "CoGaCr2O6", "space_group": "R3", "property": "surface energy and band edges", "of": {"face": "(1 0 -1 4)", "terminations": ["half a plane of O, with 2 O at 0.83 Å and Co at 1.02 Å beneath it as cut", "half a plane of O, with 2 O at 0.77 Å and 2 Cr at 1.03 Å beneath it as cut"]}, "method": {"name": "r²SCAN+U (U = 2.3 eV on Co and 1 eV on Cr) on a slab", "program": "dft"}, "notes": ["The cut leaves half of one plane on each side, and a face that ends in a whole plane can have very different values.", "The slab's two sides differ, so its energy and stress are their means, and any pair of numbers is in the order of the terminations.", "With a U, the d or f electrons at a face may have several states, and no other was sought.", "The slab is bare and stoichiometric. A learned potential (PET-OMat) chose its cut.", "The remaining notes are on the crystal's structure and ground state.", "In our tests on oxides, the gap in r²SCAN with a U missed measured ones by 0.5 eV on average, and was about as often too wide as too narrow.", "r²SCAN+U can choose the wrong magnetic order, or give one to a crystal that really has none."], "caution": "Some of these results are doubtful; see the notes after them.", "values": {"mean_surface_energy_J_per_m2": null, "ionisation_energy_eV": null, "electron_affinity_eV": null}, "structure": {"cell": {"a": 4.944, "c": 13.394}, "sites": [["Co", "3a", 0, 0, 0], ["Ga", "3a", 0, 0, 0.4888], ["Cr", "3a", 0, 0, 0.1971], ["Cr", "3a", 0, 0, 0.6915], ["O", "9b", 0.0027, 0.3011, 0.0947], ["O", "9b", 0.0098, 0.6978, 0.5961]], "relaxed_in": "r²SCAN+U (U = 2.3 eV on Co and 1 eV on Cr)", "starting_structure": "a calculated one from the Alexandria database", "slab": {"atoms": 120, "thickness_A": 15.8, "surface_cell": {"a": 8.78, "b": 8.77, "gamma": 68.6}}}, "ground_state": {"method": "r²SCAN+U", "program": "dft", "energy_above_hull_meV_per_atom": 58, "magnetic_order": "ferromagnetic"}, "notes_on_the_results": {"notes": ["As cut, the slab has an electric field inside, from a polar cut or from charge that passes between its sides, and it wasn't relaxed. Another termination of this face needn't have one. Such a field tilts a slab's levels, and makes its energy depend on its thickness. So its figures are unreliable, and none is given as a value.", "The cut breaks 11.2 Cr–O (1.96 to 2.02 Å), 5.6 Co–O (1.93 to 1.95 Å) and 5.6 Ga–O (1.91 to 2.09 Å) bonds per nm², for the two new faces together."], "on_the_method": {"known_error": "None applies, since it gives no value."}}, "run_times": {"this_property": ["The learned potential PET-OMat, first guess at the structure, which DFT may not use (10 atoms): 14 s on 4 vCPUs (AMD EPYC).", "The learned potential PET-OMat, screening and relaxations of candidate slabs, 5 runs (at most 96 atoms): from 43 s (1 face) to 3.9 min (14 faces) on 16 vCPUs, summing to 9.7 min.", "r²SCAN+U single point, 30 runs (spin-polarised): from 29 s (10 atoms, 336 k-points) to 41 min (60 atoms, 88 k-points, cell with vacuum) on 16 vCPUs, summing to 4.5 h.", "r²SCAN+U single point, 5 runs (10 atoms, spin-polarised): from 80 s (120 k-points) to 97 s (150 k-points) on 4 vCPUs (Intel Xeon), summing to 7.3 min.", "r²SCAN+U single point (120 atoms, 49 k-points, spin-polarised, cell with vacuum): 83 min on 32 vCPUs (Intel Xeon).", "r²SCAN+U relaxation in a fixed cell, 8 runs (spin-polarised, cell with vacuum): from 67 s (30 atoms, 16 k-points, 7 steps) to 33 min (80 atoms, 20 k-points, 7 steps) on 16 vCPUs, summing to 72 min.", "r²SCAN+U single point with band energies, 3 runs (spin-polarised, cell with vacuum): from 9.8 min (50 atoms, 36 k-points, bands at 38 k-points) to 40 min (60 atoms, 88 k-points, bands at 29 k-points) on 16 vCPUs (Intel Xeon), summing to 67 min.", "r²SCAN+U single point with band energies (10 atoms, 100 k-points, bands at 1 k-point, spin-polarised): 74 s on 4 vCPUs (Intel Xeon).", "HSE06 single point with band energies (10 atoms, 100 k-points, bands at 8 k-points, spin-polarised): 48 s on 16 vCPUs (AMD EPYC).", "HSE06 single point, 3 runs (spin-polarised, cell with vacuum): from 12 min (30 atoms, 16 k-points) to 17 min (40 atoms, 15 k-points) on 16 vCPUs, summing to 44 min.", "Together these used 169 vCPU-hours.", "These runs were for 8 cuts of its faces together."]}}